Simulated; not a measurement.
{"material": "amorphous Si₆₃Ge₂₇Na₁₀ oxide", "nominal_atomic_percent": {"Ge": 9.47, "Na": 3.51, "O": 64.91, "Si": 22.11}, "how_its_cells_were_made": "The learned potential PET-MAD-S 1.6 cooled 6 melts of about 100 atoms (starting temperature 3800 to 4300 K) at 83 to 94 K/ps, with its pressure corrected to DFT's, to 45% of their starting temperature, and then to 300 K in a few ps. VASP, in r²SCAN+rVV10 without spin, then relaxed each glass's atoms and volume at 0 K. Springs kept the hot anions from pairing. So fast a quench leaves more disorder than a real glass has, and the composition may really crystallise or unmix.", "cell": "Number 4 of 6. One cell's values scatter about the glass's.", "atoms_in_the_cell": {"Ge": 9, "Na": 4, "O": 64, "Si": 22}, "structure": {"method": "A learned potential's quench, last relaxed in r²SCAN+rVV10 by our DFT code.", "cubic_cell_side_angstrom": 11.229, "positions_angstrom": {"Ge": [[9.0, 0.82, 2.22], [5.9, 8.13, 1.03], [9.84, 9.32, 3.46], [10.97, 9.67, 6.45], [4.89, 1.75, 8.9], [2.56, 0.34, 9.81], [1.57, 5.33, 3.67], [4.17, 6.47, 8.2], [9.61, 5.86, 10.27]], "Na": [[2.21, 8.49, 4.99], [9.96, 1.8, 6.32], [0.87, 0.7, 4.27], [2.21, 0.75, 6.64]], "O": [[3.88, 5.46, 6.83], [2.56, 4.1, 2.96], [2.58, 10.48, 8.43], [8.41, 5.89, 6.72], [4.87, 0.69, 7.49], [6.6, 10.29, 6.22], [6.08, 5.41, 5.36], [4.89, 2.99, 2.45], [4.64, 11.14, 2.63], [1.45, 5.25, 5.4], [5.82, 3.6, 7.07], [0.05, 0.09, 6.47], [1.12, 8.7, 7.13], [11.16, 9.13, 4.73], [7.08, 3.46, 0.9], [0.07, 5.2, 2.81], [10.0, 7.48, 9.52], [4.19, 3.65, 4.97], [11.1, 9.42, 0.43], [8.48, 3.45, 7.67], [4.7, 4.45, 0.26], [5.89, 6.34, 8.4], [6.74, 7.83, 5.82], [7.29, 0.54, 2.57], [9.0, 9.8, 10.18], [8.8, 5.25, 2.05], [9.64, 9.26, 7.54], [4.5, 7.62, 1.93], [3.43, 5.95, 9.65], [7.24, 1.5, 6.6], [8.97, 9.55, 1.82], [10.05, 0.03, 3.39], [5.21, 0.89, 4.92], [6.54, 2.26, 9.1], [1.12, 2.55, 5.64], [7.58, 8.24, 8.75], [7.31, 7.4, 1.76], [6.19, 9.83, 1.07], [3.04, 1.64, 3.68], [1.66, 8.52, 9.84], [2.13, 8.51, 1.25], [9.48, 4.12, 11.06], [6.27, 9.49, 3.7], [7.81, 6.05, 10.28], [10.14, 5.12, 8.75], [1.62, 1.68, 9.18], [2.37, 6.87, 3.31], [8.62, 9.3, 4.72], [5.72, 7.64, 10.61], [9.19, 2.59, 2.17], [10.56, 6.39, 0.49], [2.97, 10.56, 4.81], [3.5, 8.05, 7.9], [10.17, 7.57, 2.9], [2.65, 5.96, 0.89], [1.44, 4.03, 7.85], [6.13, 5.22, 2.48], [3.76, 3.05, 8.55], [2.22, 3.88, 10.5], [8.01, 6.35, 4.13], [9.54, 0.45, 0.59], [4.19, 0.86, 10.22], [1.97, 10.78, 11.21], [10.49, 4.25, 6.34]], "Si": [[9.62, 10.06, 0.41], [5.96, 0.52, 6.29], [7.06, 2.76, 7.63], [1.39, 9.25, 0.03], [2.2, 3.21, 9.01], [2.17, 8.9, 8.34], [7.34, 6.36, 5.6], [9.13, 8.69, 8.97], [6.81, 7.07, 9.53], [7.46, 6.09, 2.65], [3.93, 0.31, 4.04], [9.4, 4.77, 7.4], [5.67, 4.0, 1.49], [10.31, 6.24, 2.06], [0.89, 3.95, 6.29], [8.67, 3.72, 1.13], [2.94, 7.24, 1.81], [6.16, 10.61, 2.5], [3.27, 5.04, 10.96], [4.96, 4.52, 6.07], [7.07, 9.24, 5.09], [3.68, 3.1, 3.54]]}}, "density": {"method": "The volume that VASP's r²SCAN+rVV10 gave after the learned potential's quench.", "known_error": "It was 4% from the measured density (root mean square) in 45 oxide glasses and dense films.", "g_per_cm3": 2.8}, "thermal_conductivity": {"method": "Calculated by the harmonic theory of Allen and Feldman, in r²SCAN+rVV10 without spin, by our plane-wave PAW DFT code. That relaxed the cell's atoms again at its volume, to 0.003 eV/Å, and found its force constants by perturbation theory, at 500 eV and Γ. They were interpolated to 4×4×4 wavevectors, with the long-ranged forces of the Born charges. A mode's diffusivity sums its couplings to the others by the heat flux, and we gave that sum's delta function a Gaussian's standard deviation of 1.4 meV, which is four spacings of the lower half of the modes. The modes have Bose–Einstein statistics, and the structure is frozen at every temperature. Anharmonicity, the long free paths of sound waves, any electrons' heat and a film's interfaces are left out.", "known_error": "It usually reads low, and it failed its check on films. For about 55 bulk oxide glasses at room temperature, it gave a median 0.8 of the measured value, and 0.65 to 1.1 for eight in ten. About a quarter of those were measured as diffusivities, which we multiplied by our own heat capacities. For 19 oxide and nitride films the median was 0.8 too, but that range was 0.5 to 1.6, and it predicted the changes between one laboratory's films no better than assuming none. In–Zn and In–Ga–Zn oxides read 0.45 to 0.75, and no oxide of Hf or Zr could be checked. Other temperatures are nearly unchecked, and the cold values can be much lower still, as Si₃N₄'s was at 100 K.", "at_300_k_w_per_m_k": 0.722, "along_x_y_and_z_at_300_k_w_per_m_k": [0.694, 0.757, 0.716], "by_temperature_w_per_m_k": {"100 K": 0.412, "150 K": 0.541, "200 K": 0.623, "250 K": 0.68, "300 K": 0.722, "400 K": 0.781, "500 K": 0.818, "600 K": 0.842}}, "dielectric_response": {"method": "Perturbation theory in r²SCAN+rVV10 by our DFT code, on a shifted 2×2×2 mesh, with the ions' part from the harmonic modes at Γ. One soft mode can dominate that part in a cell.", "known_error": "These weren't themselves checked against measurements. In 356 oxide cells both constants were a median 2% above those of a method in VASP, whose static constant erred by about 25% against measured oxides. That one was 1.6 to 1.8 times too high for five of nine films with much La or Zr, and only 0.4 to 0.6 of the four highest measured constants, those of Nb₂O₅, SrTa₂O₆, LaLuO₃ and a bismuth borate.", "electronic_dielectric_constant": 2.36, "static_dielectric_constant": 4.88, "mean_born_charges_e": {"Ge": 3.25, "Na": 1.09, "O": -1.63, "Si": 3.21}}, "run_times": ["r²SCAN+rVV10 relaxation, perturbation theory with a field and Allen–Feldman sums in our DFT code (99 atoms): 459 s on 16 vCPUs (AMD EPYC)."]}